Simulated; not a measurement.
{"formula": "W3MoSe6S2", "space_group": "P3m1", "property": "orbital make-up of the electronic states", "method": {"name": "r²SCAN+rVV10, with Löwdin's projections of the states", "program": "our DFT code", "known_error": "In our tests on 61 crystals, our DFT code and VASP agreed within 0.05 eV on a centre and 1 point on a share nine times in ten, but another choice of orbitals often changes a share by 10 to 60% of itself, and typically moves a centre by 0.1 eV, or by 0.3 for an early metal's d and 0.7 for a metal's p."}, "notes": ["Our DFT code projects the states on free atoms' orbitals, made orthogonal by Löwdin's method, and our own script averages over energy, so counts and shares are approximate.", "A shell's centre is the mean energy of the middle 80% of its filled states, over all its element's atoms, and its marks are the means around their 10% and 90% points. Its count includes its share of the bonds, so a formally empty shell has one too.", "Energies are from the valence-band top, and states are counted down to −17 eV. A shell may have gaps between its marks, so its centre is a mean and needn't be a level. Weight in a distant band can pull a mark far out, and the centre too.", "The shares of the highest filled and the lowest empty state are means over any states that are degenerate with them. Those within 0.3 eV can differ, since a flatter band nearby can outweigh that state.", "The rest of the states lies in shells that aren't named, such as most elements' outer s, or in no orbital, as between the atoms. Most metals' empty p shells aren't projected on, so their neighbours' counts and shares take in part of that weight.", "These states are calculated without spin–orbit coupling, which would split Se 4p and W 5d."], "caution": "The crystal's structure or ground state is in some doubt; see the notes after the results.", "structure": {"cell": {"a": 3.266, "c": 25.963}, "sites": [["W", "1a", 0, 0, 0], ["W", "1a", 0, 0, 0.5003], ["W", "1b", "1/3", "2/3", 0.2459], ["Mo", "1b", "1/3", "2/3", 0.7543], ["Se", "1a", 0, 0, 0.1813], ["Se", "1a", 0, 0, 0.3105], ["Se", "1a", 0, 0, 0.69], ["Se", "1a", 0, 0, 0.8187], ["Se", "1b", "1/3", "2/3", 0.4357], ["Se", "1b", "1/3", "2/3", 0.565], ["S", "1b", "1/3", "2/3", 0.059], ["S", "1b", "1/3", "2/3", 0.941]], "relaxed_in": "r²SCAN+rVV10", "starting_structure": "a calculated one from the Alexandria database"}, "values": {"filled_shells": {"W 5d": {"electrons_per_atom": 5.0, "centre_eV": -3.43, "lower_mark_eV": null, "upper_mark_eV": -0.9}, "Mo 4d": {"electrons_per_atom": 5.2, "centre_eV": -3.03, "lower_mark_eV": -7.7, "upper_mark_eV": -0.9}, "Se 4p": {"electrons_per_atom": 4.2, "centre_eV": -3.63, "lower_mark_eV": -6.0, "upper_mark_eV": -1.4}, "S 3p": {"electrons_per_atom": 4.3, "centre_eV": -4.4, "lower_mark_eV": -6.8, "upper_mark_eV": -2.3}}, "shares_within_0.3_eV_of_the_valence_band_top_percent": {"W 5d": 61, "Se 4p": 22, "Mo 4d": 7, "S 3p": 5, "the rest": 6}, "shares_within_0.3_eV_of_the_conduction_band_bottom_percent": {"W 5d": 83, "S 3p": 7, "the rest": 10}, "shares_of_the_highest_filled_state_percent": {"W 5d": 55, "Se 4p": 20, "Mo 4d": 9, "S 3p": 8, "the rest": 8}, "shares_of_the_lowest_empty_state_percent": {"W 5d": 83, "S 3p": 5, "the rest": 11}}, "ground_state": {"method": "r²SCAN+rVV10", "program": "our DFT code", "energy_above_hull_meV_per_atom": 12, "magnetic_order": "none"}, "notes_on_the_results": {"notes": ["Part of W 5d lies far down, among the s bands, which pull its lower mark down to −8.7 eV, so that isn't given as a value.", "The remaining notes are on the crystal's structure and ground state.", "At its size, the gap in r²SCAN+rVV10 is typically 20 to 40% too narrow, by our tests, and can be under half the real one."]}, "run_times": {"this_property": ["Our DFT code, r²SCAN+rVV10 single point with density of states (12 atoms, 300 k-points, 1,200-point k-mesh for the density of states): 38 s on 16 vCPUs (AMD EPYC)."]}}